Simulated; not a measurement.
{"formula": "LaMg11Pd", "space_group": "C2/m", "property": "relaxed structure and formation energy", "method": {"name": "r²SCAN", "program": "dft", "known_error": "On alloys and other crystals with few anions or none in our tests, it missed measured formation enthalpies by 0.05 eV per atom and volumes by 1.5% on average. Its competing phases and elements may have used one too. Put on one zero, their energies agreed within 0.13 meV per atom in nine of ten, but about one magnetic run in fifty ended in another state."}, "notes": ["A learned potential took the relaxation's first steps, and DFT finished it. No distortion of lower symmetry was looked for, except any that an order of spins or orbitals brings, so the crystal may be unstable against one.", "The hull is built from a list of measured and predicted phases of these elements, in the same method. Most of those were relaxed by a learned potential and then loosely by DFT, which in a few left the potential's cell as it was.", "In our tests the cohesive energies of 22 transition metals missed by 0.4 eV per atom on average, and a compound carries its elements' errors in proportion.", "The states at the Fermi level are averaged over about 0.1 eV.", "A label such as Mg1 counts that element's sites, in the structure's order.", "The formation energy is relative to double hcp La, hcp Mg and fcc Pd (ferromagnetic in r²SCAN, unlike the real metal; the moments lower that metal by about 10 meV per Pd atom).", "Our list of phases has no other structure of this formula, so none was compared."], "structure": {"cell": {"a": 5.679, "b": 14.441, "c": 7.689, "beta": 110.2}, "sites": [["La", "2a", 0, 0, 0], ["Mg", "2c", 0, 0, 0.5], ["Mg", "4e", 0.25, 0.25, 0], ["Mg", "8j", 0.0973, 0.3965, 0.224], ["Mg", "8j", 0.1883, 0.1701, 0.3609], ["Pd", "2d", 0, 0.5, 0.5]], "relaxed_in": "r²SCAN", "before_relaxation": {"source": "a calculated one from the Alexandria database", "space_group": "C2/m", "cell": {"a": 5.643, "b": 14.555, "c": 7.731, "beta": 110.04}, "sites": [["La", "2a", 0, 0, 0], ["Mg", "2c", 0, 0, 0.5], ["Mg", "4e", 0.25, 0.25, 0], ["Mg", "8j", 0.0971, 0.3969, 0.222], ["Mg", "8j", 0.1883, 0.17, 0.3619], ["Pd", "2d", 0, 0.5, 0.5]]}}, "values": {"formation_energy_eV_per_atom": -0.183, "energy_above_hull_meV_per_atom": 14, "cohesive_energy_eV_per_atom": 2.25, "band_gap_eV": 0.0, "states_at_fermi_level_per_eV_per_atom": 0.46, "unenhanced_sommerfeld_coefficient_mJ_per_K2_per_mol_of_atoms": 1.09, "density_g_per_cm3": 2.88, "volume_Å3_per_atom": 22.76, "magnetic_order": "none", "dimensions_of_bonding": 3, "is_polar": false, "nearest_neighbours_Å": {"Mg–Pd": 2.8, "Mg–Mg": 2.84, "La–Mg": 3.56}, "neighbours": {"La": "18 Mg at 3.56 to 3.88 Å and 2 Pd at 3.91 Å", "Mg1": "2 Pd at 2.84 Å, 8 Mg (4 at 2.94 and 4 at 3.02 Å) and 2 La at 3.84 Å [icosahedron]", "Mg2": "10 Mg at 2.84 to 3.23 Å and 2 La at 3.88 Å [icosahedron]", "Mg3": "1 Pd at 2.80 Å, 9 Mg at 2.94 to 3.42 Å and 2 La at 3.56 and 3.63 Å [distorted icosahedron]", "Mg4": "1 Pd at 3.00 Å, 12 Mg at 3.02 to 3.66 Å and 1 La at 3.58 Å", "Pd": "10 Mg (4 at 2.80, 2 at 2.84 and 4 at 3.00 Å) and 2 La at 3.91 Å [icosahedron]"}, "lowest_mixture_of_other_formulas": [{"formula": "La2Mg17", "space_group": "P6_3/mmc", "share_of_atoms": 0.644, "formation_energy_eV_per_atom": -0.093, "structure_is_from": "the Materials Project"}, {"formula": "Mg26Pd7", "space_group": "Fm-3", "share_of_atoms": 0.32, "formation_energy_eV_per_atom": -0.366, "structure_is_by_analogy": true}, {"formula": "LaMg2Pd", "space_group": "Cmcm", "share_of_atoms": 0.037, "formation_energy_eV_per_atom": -0.54, "structure_is_from": "the Materials Project"}], "energy_above_that_mixture_meV_per_atom": 14}, "notes_on_the_results": {"notes": ["The relaxed crystal is itself among the listed phases, one from Alexandria.", "No moments survive from a start with parallel spins."]}, "run_times": {"relaxation_and_ground_state": ["The learned potential PET-MAD, first guess at the structure, which DFT may not use (13 atoms): 10 s on 4 vCPUs (Intel Xeon).", "r²SCAN single point, 2 runs (13 atoms): 19 s (120 k-points, light settings) and 24 s (36 k-points, spin-polarised) on 4 vCPUs (AMD EPYC).", "r²SCAN single point, 2 runs (13 atoms): 14 s (120 k-points, spin-polarised, light settings) and 16 s (375 k-points) on 16 vCPUs (AMD EPYC).", "r²SCAN relaxation (13 atoms, 160 k-points, 4 steps): 17 s on 16 vCPUs (AMD EPYC).", "r²SCAN single point with band energies (13 atoms, 192 k-points, bands at 243 k-points): 22 s on 16 vCPUs (AMD EPYC).", "Together these used 22 vCPU-minutes."]}}